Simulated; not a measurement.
{"formula": "Li3BN2", "space_group": "P2_1/c", "property": "point defect", "of": {"defect": "interstitial B"}, "method": {"name": "HSE06 supercell at one k-point, with the atoms held where r²SCAN left them after a search in PBEsol, and corrected for its size", "program": "VASP 6.6.1, with our DFT code for the band gap and the permittivities, and pydefect 0.10.1 for the correction"}, "notes": ["The remaining notes are on the crystal's structure and ground state.", "The gap in r²SCAN is typically 20 to 30% too narrow, by our tests."], "caution": "Some of these results are doubtful; see the notes after them.", "values": {"host_band_gap_eV": 4.7, "stable_charges": [3, 1, -1, -2, -3], "further_charges_may_be_stable": true, "transition_levels": [{"charges": "+3/+1", "above_valence_band_eV": 2.21, "below_conduction_band_eV": 2.5}, {"charges": "+1/-1", "above_valence_band_eV": 2.97, "below_conduction_band_eV": 1.73}, {"charges": "-1/-2", "above_valence_band_eV": 3.9, "below_conduction_band_eV": 0.8}, {"charges": "-2/-3", "above_valence_band_eV": 4.29, "below_conduction_band_eV": 0.41}]}, "structure": {"cell": {"a": 5.105, "b": 7.039, "c": 6.722, "beta": 112.85}, "sites": [["Li", "4e", 0.2428, 0.2078, 0.3136], ["Li", "4e", 0.2487, 0.5126, 0.1247], ["Li", "4e", 0.2503, 0.5167, 0.5012], ["B", "4e", 0.2851, 0.6803, 0.8239], ["N", "4e", 0.0652, 0.5618, 0.7813], ["N", "4e", 0.4938, 0.2032, 0.1338]], "relaxed_in": "r²SCAN", "starting_structure": "a calculated one from the Materials Project"}, "ground_state": {"method": "r²SCAN", "program": "our DFT code", "energy_above_hull_meV_per_atom": 0, "magnetic_order": "none"}, "notes_on_the_results": {"notes": ["Charges from +3 to −3 were calculated, in a supercell of 96 atoms whose images lie 9.7 Å apart. There, at one mean-value k-point, away from Γ, VASP relaxed about 75 defect structures with PBEsol, and then, with r²SCAN, the best at each charge that the defect held. A relaxation stops, often at its first step in the second functional, once it is predicted to gain under 4 meV more in the first or 8 meV in the second, and that gain is counted. One that runs out of steps may have up to 50 meV left. The size correction (after Kumagai and Oba) uses a static permittivity of 7.7 to 11.2 by axis.", "VASP then ran HSE06 on 14 of the defect's structures and on the perfect cell, with the atoms held. Those are the states that were stable in r²SCAN or might become so, and the hybrid hasn't tested any other charge. The valence-band top is the perfect cell's highest level, moved by r²SCAN's step from its k-point to the true top, and the gap of 4.7 eV is HSE06's by our DFT code.", "As the Fermi level rises through the gap, the defect's charge goes from +3 to +1, then −1, then −2, then −3. (+3/+1) lies 2.21 eV above the valence-band top and 2.50 eV below the conduction-band bottom. It takes more than one electron at once (negative U), and there the charge +2 lies 0.36 eV higher. (+1/−1) lies 2.97 eV above the valence-band top and 1.73 eV below the conduction-band bottom. It takes more than one electron at once, but there the charge 0 lies 0.05 eV higher, so near that a negative U isn't shown. (−1/−2) lies 3.90 eV above the valence-band top and 0.80 eV below the conduction-band bottom. (−2/−3) lies 4.29 eV above the valence-band top and 0.41 eV below the conduction-band bottom.", "Counting from the valence-band top, the study from r²SCAN's energies, in the same gap, has (+3/+1) at 2.20 eV; (+1/0) at 2.90 eV; (0/−1) at 2.95 eV; (−1/−2) at 3.91 eV; (−2/−3) at 4.39 eV.", "At a charge of +3, it has 3 N at 1.46 to 1.49 Å, and 2 Li atoms have moved 2.1 to 2.3 Å away from it. At a charge of +1, it has 2 N at 1.46 Å and 1 B at 1.56 Å, and 2 Li atoms have moved 0.6 to 0.8 Å off their sites. At a charge of −1, it has 1 N at 1.46 Å and 2 B at 1.59 to 1.69 Å, and 2 Li atoms have moved 0.7 to 0.8 Å off their sites. At a charge of −2, with one unpaired electron and 73% of the atoms' spin on two N and two B, it has 1 N at 1.38 Å and 1 B at 1.52 Å, and one N atom has moved 1.3 Å away from it. At a charge of −3, it has 1 N at 1.43 Å and 1 B at 1.52 Å, and one N atom has moved 1.4 Å away from it.", "At a charge of 0, HSE06 leaves a force of 0.8 eV/Å, net of any in the perfect cell, on an atom of a localised state that misses being stable by 0.05 eV, so that state might gain up to some tenths of an eV by relaxing.", "Where this defect's charge is −2 or −3, an atom has left its site, or a carrier lies some way off, so the defect has no clear centre. The size correction's point charge is then put at whichever of several places, among the defect's parts, makes the correction largest. One point charge describes so extended a defect only roughly, so those energies and their levels are less sure.", "At charges of +3, +1, −1 and −3, 20 of the structures began with this B exchanged with a nearby Li. Low-lying results were relaxed at neighbouring charges too. The promising ones were relaxed with r²SCAN too, and were to count only where they lay over 0.05 eV below the best other structure. In VASP's runs with r²SCAN, those led to a lower structure than the rest of the search did, by 0.15 eV at 0 and 0.11 eV at −1. At +1, 0 and −1 the hybrid was run both on the best of those structures and on the best other one, and took the lower by its own energies. At +1 that is the first of the two, which isn't r²SCAN's choice. At +1, 0 and −1 this B still lies between the sites, and has taken no other element's. At +1 its highest filled orbital has its largest share on one of the host's N atoms, 2.9 Å away. No barrier between the forms was calculated, so a higher one may persist, with other levels. At +1 a structure with this B as an ordinary interstitial and one with it sharing Li's site are about equally low, so which of them the defect takes is uncertain. Once this B has the site of one Li, and that atom lies about 4.7 Å away or more, the two are taken as separate defects, and aren't counted here. In PBEsol such a pair lies below the structure that is counted, by about 0.3 eV at +3, with the Li 5.6 Å away. So there, and perhaps at other charges, the defect is only metastable. Once it has parted, its energies, levels and stable charges would be those two defects', and not these.", "Each charge's spin was chosen at a k-point that splits degenerate levels, and in PBEsol unless another came close there, so a higher one may be the true one. Only its likeliest places were calculated, so a lower one may have been missed. At a charge of +3 it has pushed one Li so far that it may have taken that atom's site, and left that atom as the interstitial. The two may then cost less apart. Only the nearest neighbours are listed, so longer bonds may be left out.", "In the study in r²SCAN, the last electron at a charge of −3 is bound hardly more deeply, if at all, than one that traps itself in the perfect crystal, which gains perhaps 0.42 eV with its self-interaction avoided. So it may belong or pass to the host, and that charge may not be stable. HSE06 often makes so wide a gap too narrow, by a few tenths of an eV or, in the widest, by over 2 eV, so levels may lie further from one edge or both than is given, and one just inside the true gap may be missed.", "The search started with this B in the crystal's open spaces, in a bond, and sharing a site with an atom of each element, though the outermost charges may have begun only in the open spaces. Where that left a charge with several likely forms, r²SCAN relaxed each, and chose among them. At +3, +2, +1 and 0 the hybrid was also run on a form or spin that lay a little higher, and took the lower by its own energies. A lower form that none of the starts leads to isn't ruled out."], "on_the_method": {"known_error": "This sort of defect wasn't checked systematically, but donors' levels deeper than 0.1 eV were 0.3 eV from measured ones on average, and anion vacancies' 0.5 eV."}}, "run_times": {"this_property": ["Our DFT code, r²SCAN single point (24 atoms, 48 k-points): 10 s on 4 vCPUs (Intel Xeon).", "Our DFT code, HSE06 single point with band energies (24 atoms, 24 k-points, bands at 3 k-points): 40 s on 16 vCPUs (AMD EPYC).", "Our DFT code, r²SCAN single point with band energies (24 atoms, 90 k-points, bands at 4 k-points): 18 s on 4 vCPUs (AMD EPYC).", "Our DFT code, r²SCAN DFPT Γ-point phonons, permittivity and Born charges with their ground state (24 atoms, 48 k-points, further k-points of its own for the field's response): 36 s on 16 vCPUs (AMD EPYC).", "pydefect, finite-size charge corrections, 99 runs: 2 to 4 s each on 4 vCPUs, summing to 4.9 min.", "Its runs, timed or not, include those on the perfect crystal, and the semilocal search for the defect's structures."]}}